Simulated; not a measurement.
{"step": "TiCpCl2* → TiCpCl* + Cl*", "abbreviations": {"Cp": "cyclopentadienyl, C5H5"}, "face": "C54-TiSi₂(131)", "about": "Part of a network of reactions for the thermal atomic layer deposition of TiSi2 on itself. The slab was cut from the crystal at rev-vdW-DF2's lattice (a = 4.805, b = 8.267, c = 8.541 Å), and is 7.5 Å thick, with its lowest 50% of atoms held and Si and Ti outermost. In rev-vdW-DF2 its surface energy is 10% above that of the lowest face that was tried, (111), at chemical potentials midway between those of the film's equilibria with its two neighbouring solids. In rev-vdW-DF2's tests of this slab with Cl, CO and an adatom, a finer k-mesh than the energies' moved an energy of adsorption by up to 0.01 eV (0.8%), a wider cell (where the site was the same) by 0.008 eV (0.5%), and more held layers by 0.01 eV (0.7%), where the percentages are of those energies' mean size. By rev-vdW-DF2's static energies this ending would take up more Si even at the film's Si-poor limit, so a lone fragment here binds to a face that would probably be partly covered. The film is taken to be this form of the crystal, though it may grow in another, or be amorphous.", "method": "Plane-wave PAW DFT in our DFT code. rev-vdW-DF2 made the structures and vibrations, from starts that learned potentials proposed, and r²SCAN+rVV10, optB88-vdW and RPBE are single points on those structures. optB88-vdW is close kin to rev-vdW-DF2, so their agreement shows little, and RPBE has no dispersion, so it binds large fragments too weakly. A star marks what is adsorbed. Each fragment is alone in its cell on a clean face, where a film that grows is crowded and rough. Energies are electronic, with no zero-point energy unless they say so. The slab is Ti24Si48, with its lowest 36 atoms held, in a cell of 1.11 nm² by 25 Å, with a dipole correction. Its k-mesh is 2×2 shifted for structures and 3×3 shifted for energies, which are extrapolated from a Gaussian smearing of 0.2 eV. Each energy had a search for lower electronic states. rev-vdW-DF2's also tested for a magnet, and the other methods have spin only where it found one. Wavenumbers are with the slab held still, so by the reduced mass the stretch of a bond to one of its atoms is too low, by up to about half where that atom is much the lighter. Reactants and products are each at their lowest found, and apart, from runs that aren't among those timed here. Atoms count as bonded within 1.22 times the sum of their covalent radii plus 0.1 Å, and hollows of different stacking aren't told apart.", "search": "The learned potential PET-MAD began 18 scans and 40 guesses with the bonds half made, and refined the lowest, which it also tried at 24 other places. Another learned potential climbed from 32 copies of the lowest tops. DFT tried 3 of the lowest paths, and a lower one may exist. Moves between sites and conformers are taken to be faster than the step. One calculator jumped between all these structures, which is the likely cause of any warning on its trajectory's energy.", "known_errors": ["Against 15 barriers of small molecules on Ru, Rh, Ir and NiAl, derived from measurements (three are those of functionals that match molecular beams, one of them RPBE), the mean absolute error was 0.41 eV (46% of the mean size) in rev-vdW-DF2, 0.50 (55%) in r²SCAN+rVV10, 0.35 (39%) in optB88-vdW and 0.16 (18%) in RPBE. On average rev-vdW-DF2 put the 7 from the gas 0.56 eV (77%) too low, the 5 splittings on the surface 0.29 eV (31%) too low and the 3 recombinations 0.28 eV (22%) too high. In rev-vdW-DF2, 29 differences between them of over 0.2 eV (0.87 on average) were 58% off, and 86% had the right sign. So rev-vdW-DF2 missed our pass mark (0.2 eV and 25%, with differences under 50% off and 85% right in sign). RPBE met it. Trends between faces are barely tested. No measured case had a halogen, a precursor or a large ligand, or was on Mo or a silicide.", "In all 26 whole reactions that were checked against tabulated enthalpies (of metal halides, carbonyls and RuO₄), all four methods put the way from the gaseous precursor to the film too far uphill, by a mean 1.6 to 1.9 eV a molecule (47% to 57% of the mean size). Their spread doesn't show this error, and how it's shared among the steps is unknown.", "A random 162 steps were searched again on PET-MAD alone, about three times as hard and from another seed. In rev-vdW-DF2 its top was over 0.1 eV lower (about 14% of a typical barrier) in 24, and that much higher in 11. Only 10 of the lower ones were converged saddles that lead to the products, and those were at most 0.5 eV lower.", "As a test of the program alone, VASP made r²SCAN+rVV10 single points on the same structures for 1099 steps of smaller fragments without spin. Its barriers differed from our DFT code's by a mean 0.004 eV (0.6% of their mean size), and by at most 0.03."], "outcome": "The top is a saddle that was converged on DFT's forces, with a negative curvature along its mode. DFT relaxations from its two sides gave the structures before and after it. Those could stop at 0.05 eV/Å, so either may be a shelf and no true minimum.", "top_above_the_reactants_eV": {"rev-vdW-DF2": 0.58, "r²SCAN+rVV10": 0.6, "optB88-vdW": 0.56, "RPBE": 0.52, "range": "0.08 eV, 14% of their mean size (0.04 eV without RPBE)"}, "reaction_energy_eV": {"rev-vdW-DF2": -0.24, "r²SCAN+rVV10": -0.2, "optB88-vdW": -0.22, "RPBE": -0.25, "range": "0.05 eV, 22% of their mean size (0.04 eV without RPBE)", "signs": "agree"}, "rates": {"about": "By transition-state theory, at kT/h over the highest in free energy of the top and the two sides, with no tunnelling, diffusion or count of equivalent paths. Where two fragments meet, a constant is per site, and is to be multiplied by both coverages. The adsorbate's atoms vibrate harmonically on a rigid slab, with imaginary modes and those under 50 cm⁻¹ raised to that, which understates the entropy of what is loosely bound.", "°C": [200, 300, 400], "forward": {"rev-vdW-DF2_zero_point_change_to_the_top_eV": -0.02, "rev-vdW-DF2_prefactor_over_the_top_at_300_°C_per_s": "4.7e+12", "log10_rate_constant_per_s": {"rev-vdW-DF2": [6.6, 7.7, 8.5], "r²SCAN+rVV10": [6.5, 7.6, 8.4], "optB88-vdW": [6.9, 7.9, 8.6], "RPBE": [7.3, 8.3, 9.0], "range": [0.8, 0.7, 0.6], "range_without_RPBE": [0.4, 0.3, 0.2]}}, "backward": {"rev-vdW-DF2_zero_point_change_to_the_top_eV": 0.02, "rev-vdW-DF2_prefactor_over_the_top_at_300_°C_per_s": "1.9e+12", "log10_rate_constant_per_s": {"rev-vdW-DF2": [3.3, 4.9, 6.0], "r²SCAN+rVV10": [3.5, 5.0, 6.1], "optB88-vdW": [3.7, 5.2, 6.3], "RPBE": [3.8, 5.3, 6.4], "range": [0.5, 0.4, 0.4], "range_without_RPBE": [0.4, 0.3, 0.3]}}}, "in_rev-vdW-DF2": {"apart": {"TiCpCl2*": "Ti to 3 Si and 2 Ti; Cl to 1 Ti (×2)", "TiCpCl*": "Ti to 3 Si and 2 Ti; C to 1 Ti; H to 1 Ti; Cl to 1 Ti", "Cl*": "Cl to 1 Ti"}, "along_the_path": {"before": {"eV_against_the_top_on_the_structures_mesh": -0.57, "parting_Ti1–Cl12_Å": 2.46, "bonded": "Ti to 3 Si and 2 Ti; Cl to 1 Ti (×2)"}, "top": {"eV_against_the_top_on_the_structures_mesh": 0.0, "parting_Ti1–Cl12_Å": 3.76, "bonded": "Ti to 3 Si and 2 Ti; Cl to 1 Ti (×2)"}, "after": {"eV_against_the_top_on_the_structures_mesh": -0.16, "parting_Ti1–Cl12_Å": 4.4, "bonded": "Ti to 3 Si and 2 Ti; Cl to 2 Ti; Cl to 1 Ti"}}, "at_the_top": {"bonds_to_the_slab_Å": {"Ti1–Si(s)": [2.53, 2.76, 2.81], "Ti1–Ti(s)": [3.16, 3.3], "Cl12–Ti(s)": [2.31], "Cl13–Ti(s)": [2.37]}, "own_bonds_Å": {"Ti1–C2": 2.39, "Ti1–C4": 2.38, "C2–C4": 1.42, "Ti1–C6": 2.37, "C4–C6": 1.42, "Ti1–C8": 2.35, "C6–C8": 1.42, "Ti1–C10": 2.37, "C2–C10": 1.42, "C8–C10": 1.42, "Ti1–Cl13": 2.43}, "bader_charge_e": -0.3, "bader_charges_e": {"Ti1": 1.41, "C2": -0.14, "C4": -0.15, "C6": -0.12, "C8": -0.15, "C10": -0.15, "Cl12": -0.65, "Cl13": -0.65}, "work_function_eV": {"clean": 4.38, "with_it": 4.35}, "d_band_centre_of_the_bonded_atoms_when_clean_eV": 0.95, "moment_of_the_cell_μB": 0.35, "largest_move_of_a_slab_atom_Å": 0.15, "wavenumbers_cm-1": "44i 52 59 74 77 113 123 155 180 226 260 276 305 327 371 586 593 798 801 815 826 829 892 901 1006 1008 1052 1055 1125 1246 1357 1363 1422 1425 3114 3133 3138 3148 3158", "structure_Å": "Ti1 0.00 0.00 1.79; C2 -2.00 0.85 2.78; H3 -2.81 1.27 2.18; C4 -0.91 1.57 3.33; H5 -0.73 2.64 3.22; C6 -0.12 0.65 4.07; H7 0.79 0.89 4.61; C8 -0.70 -0.64 3.95; H9 -0.31 -1.56 4.37; C10 -1.87 -0.51 3.16; H11 -2.55 -1.32 2.89; Cl12 -1.10 -3.58 2.14; Cl13 2.35 0.27 2.36; Si(s) 0.99 -1.26 -0.52; Si(s) -1.67 -0.08 -0.40; Si(s) -0.03 1.87 0.08; Ti(s) 2.54 0.69 0.04; Ti(s) -1.12 -2.58 0.06"}}, "run_times": ["a search for a fragment's poses with the learned potential PET-MAD (85 atoms): 991 s on 16 vCPUs (Intel Xeon).", "a search for a step's saddles with the learned potential PET-MAD (85 atoms): 579 s on 16 vCPUs (AMD EPYC).", "rev-vdW-DF2 search for a saddle and its ends in our DFT code, with the learned potential PET-MAD choosing the steps (85 atoms): 1,158 s on 16 vCPUs (AMD EPYC).", "rev-vdW-DF2 relaxation of a slab in our DFT code (72 atoms): 31 s on 16 vCPUs (AMD EPYC).", "rev-vdW-DF2 single point on a slab in our DFT code, with a search for lower electronic states, 3 runs (72 to 85 atoms): 14 to 344 s each on 16 vCPUs (AMD EPYC, Intel Xeon).", "r²SCAN+rVV10 single point on a slab in our DFT code, with a search for lower electronic states, 2 runs (72 to 85 atoms): 104 to 800 s each on 16 vCPUs (AMD EPYC, Intel Xeon).", "optB88-vdW single point on a slab in our DFT code, with a search for lower electronic states, 2 runs (72 to 85 atoms): 31 to 259 s each on 16 vCPUs (AMD EPYC, Intel Xeon).", "RPBE single point on a slab in our DFT code, with a search for lower electronic states, 2 runs (72 to 85 atoms): 40 to 141 s each on 16 vCPUs (AMD EPYC, Intel Xeon).", "searches for saddles and their ends with a learned potential, and not DFT (85 atoms): 34 s on one shared H100.", "rev-vdW-DF2 force constants of an adsorbate by finite differences in our DFT code, 3 runs (85 atoms): 437 to 4,092 s each on 16 vCPUs (AMD EPYC, Intel Xeon)."]}